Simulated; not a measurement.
{"formula": "C12H10Br2FeN2O6", "space_group": "P2_1/c", "property": "band gap", "method": {"name": "HSE06, without phonons or spin–orbit coupling", "program": "dft", "known_error": "In our tests on 44 magnetic insulators of 3d metals, HSE06 missed the measured gap, mostly an edge of absorption, by 0.7 eV on average, and was usually too wide."}, "notes": ["Coordinates of k are in the reciprocal axes of the conventional cell.", "The remaining notes are on the crystal's structure and ground state.", "r²SCAN+rVV10 can choose the wrong magnetic order, or give one to a crystal that really has none."], "caution": "The crystal's structure or ground state is in some doubt; see the notes after the results.", "structure": {"cell": {"a": 10.179, "b": 9.935, "c": 6.927, "beta": 96.14}, "sites": [["N", "4e", 0.1485, 0.1502, 0.9843], ["H", "4e", 0.0139, 0.2068, 0.3736], ["H", "4e", 0.1611, 0.7296, 0.4607], ["H", "4e", 0.1687, 0.6243, 0.2877], ["H", "4e", 0.2994, 0.0204, 0.0851], ["H", "4e", 0.3947, 0.057, 0.6017], ["Fe", "2a", 0, 0, 0], ["C", "4e", 0.1138, 0.2227, 0.4398], ["C", "4e", 0.1533, 0.5262, 0.9328], ["C", "4e", 0.1989, 0.1146, 0.4796], ["C", "4e", 0.2735, 0.125, 0.0575], ["C", "4e", 0.3268, 0.1393, 0.5655], ["C", "4e", 0.3642, 0.2278, 0.0976], ["O", "4e", 0.0696, 0.5459, 0.7881], ["O", "4e", 0.1407, 0.6355, 0.4178], ["O", "4e", 0.2016, 0.6186, 0.0438], ["Br", "4e", 0.4623, 0.6838, 0.2976]], "relaxed_in": "r²SCAN+rVV10", "starting_structure": "a measured one from the Crystallography Open Database"}, "values": {"band_gap_eV": 2.25, "gap_type": "direct", "valence_top_at": "zone-boundary point k = (0.5, 0, 0)", "conduction_bottom_at": "zone-boundary point k = (0.5, 0, 0)", "least_direct_gap_eV": 2.25}, "ground_state": {"method": "r²SCAN+rVV10", "program": "dft", "energy_above_hull_meV_per_atom": 238, "band_gap_eV": 0.9, "magnetic_order": "ferromagnetic", "kind_of_order_is_decided_in_this_method": false}, "notes_on_the_results": {"notes": ["Both edges belong to the minority spin.", "The remaining notes are on the crystal's structure and ground state.", "Its volume ends 5% smaller than in the measured structure from which it began. The calculation leaves out thermal and zero-point expansion.", "The magnetic order is undecided, since the lowest states are too close to rank with confidence."]}, "run_times": {"this_property": ["HSE06 single point with band energies (66 atoms, 12 k-points, bands at 8 k-points, spin-polarised): 96 s on 32 vCPUs (AMD EPYC)."]}}